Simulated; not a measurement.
{"formula": "CaPt4Au", "space_group": "F-43m", "property": "Mössbauer parameters", "of": {"nucleus": "197Au"}, "method": {"name": "r²SCAN", "program": "dft", "known_error": "In our tests on ten salts, and no alloy, its splittings missed the measured ones by 0.4 mm/s on average, and by as much where they were small."}, "notes": ["The parameters are for atoms at rest. They are calculated with harder PAW data than usual. Velocities are for the γ ray of 77.3 keV.", "The line was fitted to shifts from −1.47 to +2.45 mm/s, so one outside that range may be further off.", "The values leave out spin–orbit coupling."], "caution": "The crystal's structure or ground state is in some doubt; see the notes after the results.", "values": {"sites": {"Au": {"isomer_shift_mm_per_s": null, "quadrupole_splitting_mm_per_s": 0}}}, "structure": {"cell": {"a": 7.528}, "sites": [["Ca", "4a", 0, 0, 0], ["Pt", "16e", 0.6247, 0.6247, 0.6247], ["Au", "4c", 0.25, 0.25, 0.25]], "relaxed_in": "r²SCAN", "starting_structure": "a calculated one from the Alexandria database"}, "ground_state": {"method": "r²SCAN", "program": "dft", "energy_above_hull_meV_per_atom": 41, "magnetic_order": "none"}, "notes_on_the_results": {"notes": ["At Au the isomer shift comes out as −1.73 mm/s.", "By Löwdin's projections, Au's d orbitals hold 9.80 electrons. These counts move charge from anions to cations, so they compare only between sites with like neighbours, and to about 0.03 electron.", "The isomer shift is against a source in Pt, from the density at the nucleus by a straight line that is fitted to the measured shifts of 12 sites. It misses those by nearly a fifth of their range, so the shift isn't given as a value.", "The remaining notes are on the crystal's structure and ground state.", "Spin–orbit coupling takes the ground state's density of states at the Fermi level from 0.94 to 0.74 per eV per atom. So large a change may come from a sharp peak, and is then unreliable."]}, "run_times": {"this_property": ["r²SCAN single point with electric field gradients, 2 runs (6 atoms, 800 eV cutoff): 34 s (12×12×12 k-mesh) and 74 s (16×16×16 k-mesh) on 4 vCPUs (AMD EPYC).", "r²SCAN single point (6 atoms, 1,024 k-points): 15 s on 4 vCPUs (AMD EPYC).", "Together these used 8.2 vCPU-minutes."]}}